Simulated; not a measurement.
{"formula": "NaMg2InF8", "space_group": "Cmmm", "property": "band gap", "method": {"name": "HSE06, without phonons or spin–orbit coupling, but for the values that name the coupling", "program": "dft"}, "notes": ["Coordinates of k are in the reciprocal axes of the conventional cell."], "values": {"band_gap_eV": 7.3, "gap_type": "direct", "valence_top_at": "Γ", "conduction_bottom_at": "Γ", "least_direct_gap_eV": 7.3, "band_gap_with_spin_orbit_eV": 7.3}, "structure": {"cell": {"a": 6.805, "b": 6.86, "c": 6.364}, "sites": [["Na", "2a", 0, 0, 0], ["Mg", "4l", 0, 0.5, 0.2392], ["In", "2d", 0, 0, 0.5], ["F", "4i", 0, 0.3183, 0], ["F", "4j", 0, 0.3102, 0.5], ["F", "8o", 0.2113, 0, 0.2685]], "relaxed_in": "r²SCAN", "starting_structure": "a calculated one from the Alexandria database"}, "ground_state": {"method": "r²SCAN", "program": "dft", "energy_above_hull_meV_per_atom": 28, "band_gap_eV": 5.85, "magnetic_order": "none"}, "notes_on_the_results": {"notes": ["The valence bands are as high at the zone-boundary point k = (0, 0, 0.5), to within 0.01 eV.", "Spin–orbit coupling doesn't change the gap in r²SCAN on this structure, and so is taken not to change HSE06's."], "on_the_method": {"known_error": "In our tests on 19 halides to which it gave over 6 eV, HSE06 was 2 eV narrower than the measured gap on average."}}, "run_times": {"this_property": ["HSE06 single point (12 atoms, 32 k-points): 7 s on 16 vCPUs (Intel Xeon).", "r²SCAN+SOC single point with band energies (12 atoms, 72 k-points, with a search for the band edges over many further k-points): 6 s on 16 vCPUs (AMD EPYC).", "Together these used 3.5 vCPU-minutes.", "Of these, the runs added for a study of the band edges with spin–orbit coupling (methods run: r²SCAN+SOC) used 96 vCPU-seconds.", "A calculation may also rest on runs that weren't added for it."]}}